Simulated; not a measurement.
{"formula": "Y2Pd5Cu5", "space_group": "Pmmm", "property": "relaxed structure and formation energy", "method": {"name": "r²SCAN", "program": "dft", "known_error": "On alloys and other crystals with few anions or none in our tests, it missed measured formation enthalpies by 0.05 eV per atom and volumes by 1.5% on average. Its competing phases and elements may have used any of our builds. Put on one zero, their energies agreed within 0.13 meV per atom in nine of ten, but about one magnetic run in fifty ended in another state."}, "notes": ["A learned potential took the relaxation's first steps, and DFT finished it. No distortion of lower symmetry was looked for, except any that an order of spins or orbitals brings, so the crystal may be unstable against one.", "The hull is built from a list of measured and predicted phases of these elements, in the same method. Most of those were relaxed by a learned potential and then loosely by DFT, which in a few left the potential's cell as it was.", "In our tests the cohesive energies of 22 transition metals missed by 0.4 eV per atom on average, and a compound carries its elements' errors in proportion.", "The states at the Fermi level are averaged over about 0.1 eV.", "A label such as Y1 counts that element's sites, in the structure's order.", "The formation energy is relative to hcp Y (ferromagnetic in r²SCAN, unlike the real metal; the moments lower that metal by about 40 meV per Y atom), fcc Pd (ferromagnetic in r²SCAN, unlike the real metal; the moments lower that metal by about 10 meV per Pd atom) and fcc Cu."], "structure": {"cell": {"a": 4.043, "b": 5.382, "c": 8.905}, "sites": [["Y", "1a", 0, 0, 0], ["Y", "1g", 0, 0.5, 0.5], ["Pd", "1d", 0.5, 0, 0.5], ["Pd", "4v", 0.5, 0.2495, 0.2399], ["Cu", "1f", 0.5, 0.5, 0], ["Cu", "2q", 0, 0, 0.3314], ["Cu", "2r", 0, 0.5, 0.1527]], "relaxed_in": "r²SCAN", "before_relaxation": {"source": "a guess, made by putting other elements into another crystal's structure, and relaxing or resizing it with learned potentials", "space_group": "Pmmm", "cell": {"a": 4.052, "b": 5.359, "c": 8.9}, "sites": [["Y", "1a", 0, 0, 0], ["Y", "1g", 0, 0.5, 0.5], ["Pd", "1d", 0.5, 0, 0.5], ["Pd", "4v", 0.5, 0.2501, 0.2404], ["Cu", "1f", 0.5, 0.5, 0], ["Cu", "2q", 0, 0, 0.3331], ["Cu", "2r", 0, 0.5, 0.1533]]}}, "values": {"formation_energy_eV_per_atom": -0.453, "energy_above_hull_meV_per_atom": 84, "cohesive_energy_eV_per_atom": 4.47, "band_gap_eV": 0.0, "states_at_fermi_level_per_eV_per_atom": 0.34, "unenhanced_sommerfeld_coefficient_mJ_per_K2_per_mol_of_atoms": 0.8, "density_g_per_cm3": 8.81, "volume_Å3_per_atom": 16.15, "magnetic_order": "none", "dimensions_of_bonding": 3, "is_polar": false, "nearest_neighbours_Å": {"Cu–Cu": 2.44, "Pd–Cu": 2.52, "Y–Cu": 2.95}, "neighbours": {"Y1": "10 Cu (2 at 2.95, 4 at 3.01 and 4 at 3.37 Å) and 8 Pd at 3.23 Å", "Y2": "6 Cu (4 at 3.08 and 2 at 3.09 Å) and 12 Pd (8 at 3.36 and 4 at 3.37 Å)", "Pd1": "4 Cu at 2.52 Å, 4 Pd at 2.68 Å and 4 Y at 3.37 Å [icosahedron]", "Pd2": "5 Cu (1 at 2.53, 2 at 2.55 and 2 at 2.56 Å), 3 Pd (1 at 2.68, 1 at 2.69 and 1 at 2.70 Å) and 4 Y (2 at 3.23 and 2 at 3.36 Å) [icosahedron]", "Cu1": "4 Cu at 2.44 Å, 4 Pd at 2.53 Å and 4 Y at 3.37 Å [icosahedron]", "Cu2": "6 Pd (2 at 2.52 and 4 at 2.56 Å), 3 Y (1 at 2.95 and 2 at 3.08 Å) and 3 Cu (1 at 3.00 and 2 at 3.13 Å)", "Cu3": "5 Cu (2 at 2.44, 1 at 2.72 and 2 at 3.13 Å), 4 Pd at 2.55 Å and 3 Y (2 at 3.01 and 1 at 3.09 Å)"}, "lowest_mixture_of_other_formulas": [{"formula": "Y2Pd5Cu", "space_group": "Pbam", "share_of_atoms": 0.667, "formation_energy_eV_per_atom": -0.807, "structure_is_by_analogy": true}, {"formula": "Cu", "share_of_atoms": 0.333}], "energy_above_that_mixture_meV_per_atom": 84}, "notes_on_the_results": {"notes": ["Another structure of this formula, one from Alexandria in space group Pmmm too but with its atoms arranged differently, lies 46 meV per atom below the crystal. That structure has a formation energy of −0.500 eV per atom and 16.1 Å³ per atom, and is listed with 12 atoms in its primitive cell. On its own mesh of k-points, that structure's gap is zero in r²SCAN.", "The relaxed crystal is itself among the listed phases, one built by analogy with a form of Y₂Ni₅Cu₅.", "No lower state came from starting with parallel spins."]}, "run_times": {"relaxation_and_ground_state": ["The learned potential PET-MAD, first guess at the structure, which DFT may not use (12 atoms): 11 s on 4 vCPUs (AMD EPYC).", "r²SCAN single point, 5 runs (12 atoms): from 8 s (168 k-points, light settings) to 18 s (432 k-points) on 4 vCPUs (AMD EPYC), summing to 66 s.", "r²SCAN relaxation (12 atoms, 180 k-points, 4 steps): 8 s on 16 vCPUs (AMD EPYC).", "r²SCAN single point with band energies (12 atoms, 240 k-points, bands at 225 k-points): 10 s on 16 vCPUs (AMD EPYC).", "Together these used 9.9 vCPU-minutes."]}}